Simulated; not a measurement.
{"formula": "Na3Ca2TaO6", "space_group": "Fddd", "property": "relaxed structure and formation energy", "method": {"name": "r²SCAN", "program": "dft", "known_error": "On oxides and halides in our tests, it missed measured formation enthalpies by 0.07 eV per atom and volumes by 1% on average. Its competing phases and elements may have used one too. Put on one zero, their energies agreed within 0.13 meV per atom in nine of ten, but about one magnetic run in fifty ended in another state."}, "notes": ["A learned potential took the relaxation's first steps, and DFT finished it. No distortion of lower symmetry was looked for, except any that an order of spins or orbitals brings, so the crystal may be unstable against one.", "The values with spin–orbit coupling rest on a further run, with no atom moved. All the others leave it out.", "The hull is built from a list of measured and predicted phases of these elements, in the same method. Most of those were relaxed by a learned potential and then loosely by DFT, which in a few left the potential's cell as it was.", "In our tests the cohesive energies of 22 transition metals missed by 0.4 eV per atom on average, and a compound carries its elements' errors in proportion.", "A label such as Na1 counts that element's sites, in the structure's order.", "The formation energy is relative to bcc Na, fcc Ca, bcc Ta and O₂ molecules.", "In a wide-gap oxide of Ti, V, Nb, Ta, Mo or W, the gap in r²SCAN is typically 0 to 15% below the measured edge of absorption, by our tests."], "structure": {"origin_choice": 2, "cell": {"a": 6.573, "b": 9.459, "c": 19.596}, "sites": [["Na", "8a", 0.125, 0.125, 0.125], ["Na", "16g", 0.125, 0.125, 0.2885], ["Ca", "16g", 0.125, 0.125, 0.4556], ["Ta", "8b", 0.125, 0.125, 0.625], ["O", "16f", 0.125, 0.4125, 0.125], ["O", "32h", 0.0907, 0.3712, 0.8014]], "relaxed_in": "r²SCAN", "before_relaxation": {"source": "a measured one from the Crystallography Open Database", "space_group": "Fddd", "origin_choice": 2, "cell": {"a": 6.595, "b": 9.493, "c": 19.64}, "sites": [["Na", "8a", 0.125, 0.125, 0.125], ["Na", "16g", 0.125, 0.125, 0.2882], ["Ca", "16g", 0.125, 0.125, 0.4556], ["Ta", "8b", 0.125, 0.125, 0.625], ["O", "16f", 0.125, 0.4131, 0.125], ["O", "32h", 0.0907, 0.3713, 0.8015]]}}, "values": {"formation_energy_eV_per_atom": -2.771, "energy_above_hull_meV_per_atom": 0, "cohesive_energy_eV_per_atom": 5.47, "band_gap_eV": 4.83, "gap_is_direct": false, "least_direct_gap_eV": 4.89, "density_g_per_cm3": 4.65, "volume_Å3_per_atom": 12.69, "magnetic_order": "none", "formation_energy_with_spin_orbit_eV_per_atom": -2.77, "band_gap_with_spin_orbit_eV": 4.81, "least_direct_gap_with_spin_orbit_eV": 4.85, "dimensions_of_bonding": 3, "is_polar": false, "nearest_neighbours_Å": {"Ta–O": 2.01, "Ca–O": 2.31, "Na–O": 2.36}, "neighbours": {"Na1": "6 O (4 at 2.36 and 2 at 2.72 Å) [NaO₆ octahedron, uneven bonds, angles 75 to 105°]", "Na2": "6 O (2 at 2.39, 2 at 2.42 and 2 at 2.57 Å) [NaO₆ octahedron, angles 73 to 99°]", "Ca": "6 O (2 at 2.31, 2 at 2.34 and 2 at 2.35 Å) [CaO₆ octahedron, angles 74 to 100°]", "Ta": "6 O (2 at 2.01 and 4 at 2.02 Å) [TaO₆ octahedron]", "O1": "1 Ta at 2.01 Å, 2 Ca at 2.31 Å and 3 Na (2 at 2.39 and 1 at 2.72 Å)", "O2": "1 Ta at 2.02 Å, 2 Ca at 2.34 and 2.35 Å and 3 Na (1 at 2.36, 1 at 2.42 and 1 at 2.57 Å)"}, "shortest_distances_of_other_pairs_Å": {"Na–Na": 3.2, "Na–Ca": 3.28, "Ca–Ta": 3.28, "Na–Ta": 3.29, "Ca–Ca": 3.36}, "lowest_mixture_of_other_formulas": [{"formula": "Na3TaO4", "space_group": "C2/m", "share_of_atoms": 0.667, "formation_energy_eV_per_atom": -2.521, "structure_is_by_analogy": true}, {"formula": "CaO", "space_group": "Fm-3m", "share_of_atoms": 0.333, "formation_energy_eV_per_atom": -3.219, "structure_is_from": "the Materials Project"}], "energy_above_that_mixture_meV_per_atom": -17}, "measured": ["Measured at 298 K: a = 6.595 Å, b = 9.493 Å and c = 19.640 Å (Yamane et al., Acta Crystallographica C, 2000; COD 2011430). The relaxed volume is 0.9% smaller. In the measured cell, the relaxed fractional coordinates put every atom within 0.01 Å of its measured place.", "Measured: volume 12.81 Å³/atom (298 K, diffraction)."], "notes_on_the_results": {"notes": ["Through its 6 O, Na1 shares edges with 6 Na, 4 Ca and 2 Ta, and corners with 4 Ca and 2 Ta. Through its 6 O, Na2 shares edges with 5 Na, 5 Ca and 2 Ta, and corners with 2 Na (Na–O–Na 163°), 2 Ca and 2 Ta. Through its 6 O, Ca shares edges with 7 Na, 2 Ca and 3 Ta, and corners with 4 Na and 2 Ca (Ca–O–Ca 162°). Through its 6 O, Ta shares edges with 6 Na and 6 Ca, and corners with 6 Na.", "No other structure of this formula was found to lie lower.", "The relaxed crystal is itself among the listed phases, one from the Materials Project, and the Materials Project or the COD lists a sample in its space group.", "No moments survive from a start with parallel spins.", "The band gap is indirect, from the zone-boundary point k = (0, 1, 1) to Γ. The least direct gap lies at Γ. Here k is in the reciprocal axes of the conventional cell."]}, "run_times": {"relaxation_and_ground_state": ["The learned potential PET-MAD, first guess at the structure, which DFT may not use (24 atoms): 13 s on 4 vCPUs (AMD EPYC).", "r²SCAN single point, 2 runs (24 atoms): 11 s (25 k-points) and 19 s (32 k-points, spin-polarised) on 4 vCPUs (AMD EPYC).", "r²SCAN single point (24 atoms, 135 k-points): 11 s on 16 vCPUs (AMD EPYC).", "r²SCAN relaxation (24 atoms, 32 k-points, 5 steps): 9 s on 16 vCPUs (AMD EPYC).", "r²SCAN single point with band energies (24 atoms, 32 k-points, bands at 64 k-points): 11 s on 16 vCPUs (AMD EPYC).", "r²SCAN single point with band energies, 2 runs (24 atoms, 32 k-points): 16 s (bands at 10 k-points) and 18 s (bands at 15 k-points) on 4 vCPUs (AMD EPYC).", "r²SCAN+SOC single point with band energies (24 atoms, 25 k-points, bands at 10 k-points): 17 s on 16 vCPUs (AMD EPYC).", "Together these used 18 vCPU-minutes."]}}